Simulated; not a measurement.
{"stack_from_the_bottom_up": "N-terminated TiN(111) | Al-terminated CuAl2(110)", "subject": "The electrical resistance and the adhesion of a clean, sharp join of two conductors, as at the floor of a via in a chip's wiring.", "series": ["Sharp joins of CuAl2 and TiN (what changes is their faces or their orientation, and with those the strains of the match)", "Sharp joins with N-terminated TiN(111) (what changes is the other conductor, and with it the match of the lattices)", "Sharp joins with Al-terminated CuAl2(110) (what changes is the other conductor, and with it the match of the lattices)"], "method": {"structure": "Plane-wave PAW r²SCAN in our DFT code, at 0 K, with a smooth cutoff centred on 510 eV and no spin–orbit coupling. The slab has 301 atoms and 145 Å², with vacuum beyond it and a dipole correction. Its crystals share one plane lattice, at which each bulk was relaxed along the normal. Each lead's outer planes keep that bulk's spacing, and the upper ones move as one block. The rest was relaxed with 8 k-points in the plane and 0.2 eV of Gaussian smearing, without spin.", "search": "The learned potentials PET-MAD-XS and PET-MAD proposed forms, in 1,620 relaxations and short anneals. Those varied each crystal's translation and twin, and the number of each lead's atoms at its face (by whole formula units), which come from or go to its bulk. The first, independent searches ended 0.04 and 0.12 J/m² over PET-MAD's lowest, and others went on from their forms, so a lower one may well exist. r²SCAN relaxed 6 forms, and a further search followed. It held a compound lead's face at a fixed, higher count of atoms, in 14 separate runs on the same potentials, with 780 relaxations and anneals in all. Added atoms could reach further out by their own volume, but forms whose first layers mixed were set aside. One more start came from our earlier trials on this stack, with other seeds or settings. Searches like the first, with that room, went on from its lowest forms for 540 more. r²SCAN relaxed 21 new forms, and the lowest of all that kept both leads' crystals whole is given. The faces, their terminations and orientation, and the repeat were chosen, and not searched. The interfaces were kept sharp, so mixing and reaction weren't tried.", "resistance": "Landauer transmission at zero bias between two semi-infinite perfect crystals, from plane-wave PAW DFT in our DFT code, in r²SCAN, PBEsol and LAK (the meta-GGA of Lebeda, Aschebrock and Kümmel), all on one structure. The junction's potential comes from a slab of 558 atoms, with about 15 Å or more of each crystal, k-points that span 38 Å or more, a Gaussian smearing of 0.1 eV and no search for lower electronic states. Each crystal's potential comes from a bulk run of its own. The plane waves fade out smoothly around 510 eV in r²SCAN, 480 eV in PBEsol and 570 eV in LAK. The conductance per area, G, is averaged over the electrons' energies at 300 K, with the atoms at rest, and is summed over 52 inequivalent k-points in r²SCAN, on a fixed mesh of 10×10. With G₁ and G₂ the perfect crystals' ballistic conductances, the specific resistance is 1/G − (1/G₁ + 1/G₂)/2, a formula that takes the arriving electrons' directions to be randomised. 1 fΩ m² is 10⁻¹⁵ Ω m².", "adhesion": "The work of adhesion parts two materials. A bare lead is left with a perfect, pure face, for which any atoms come from or go to its bulk. Each half keeps the stack's plane lattice, and was shaken and relaxed by r²SCAN, with no search for reconstructions. The energies are single points with 12 k-points and 0.15 eV of smearing, extrapolated to none, each with a search for lower electronic states, which tries other magnetic orders in r²SCAN only. PBEsol and RPBE use r²SCAN's structures, scaled evenly to their own mean volume of the two leads."}, "checks_and_errors": {"resistance": "This method missed its lab check. On sharp joins of 27 pairs of elemental metals, the main method differed from the resistances measured in cold, mostly sputtered multilayers by a factor of 1.8 on average, with 16 too high, and several off by over threefold. A magnet counted by a quarter of the sum of its two spins' resistances. Without the 4 pairs that mix most in those samples the mean factor was 1.6. Where two pairs' measurements differ by over 75%, it ordered them rightly 83% of the time. Through a layer of h-BN it was many orders of magnitude under the one measurement, whose transferred sheet may not have been in clean contact. We found no usable measurement for a conducting liner, a residue or a compound's join. As a second code, SIESTA with TBtrans repeated 88 of our smaller junctions in PBEsol, on the same structures and by the same formula. Of those, 53 had a liner or residue, and 81 were drawn at random. It gave no result on 2 more. It hadn't finished 2 more. Our DFT code's whole resistance differed from SIESTA's by a median 1.9%, and by at most 17%.", "adhesion": "Works of adhesion missed our lab check, on 12 similar pairs, nearly all with Cu. Clean cells at 0 K differed from the measurements, most of which were made hot, by 99% of their size on average (10 too high).", "our_tests_of_these_stacks": "In 12 stacks, longer leads with refined k-points moved the resistance by under 4%, but by 9% through graphene. In eight, denser k-points moved the work by under 1%. Relaxing 4 Å more of each lead moved the work by up to 3%, and the resistance by up to 4% in six joins and by 5, 9 and 21% through three crystalline films. In 12 joins drawn at random, a search of twice the effort from another seed found a form over 0.01 J/m² lower once, by 0.02 J/m². Another orientation can change both values far more. ", "limits": "A real join is often rough, mixed or contaminated. A small repeat has no widely spaced misfit dislocations, and fixes the crystals' orientation and strain."}, "layers_in_r²SCAN": {"lower TiN": {"crystal": "rock salt", "surface_cells": 19, "principal_strains_in_the_plane_percent": [-0.3, -1.3], "strain_along_the_normal_percent": 0.5}, "upper CuAl2": {"crystal": "θ phase", "surface_cells": 7, "principal_strains_in_the_plane_percent": [1.4, 0.3], "strain_along_the_normal_percent": -0.7, "least_angle_between_its_closest_rows_of_metal_atoms_and_those_of_the_crystal_below_deg": 10}, "atoms_added_to_the_lower_and_the_upper_lead's_perfect_face": [0, 18]}, "resistance": {"by_method": {"r²SCAN": {"specific_resistance_fOhm_m2": 3.64, "conductance_per_fOhm_m2": 0.2189, "perfect_crystal's_ballistic_conductance_per_fOhm_m2": {"lower TiN": 1.32, "upper CuAl2": 0.909}, "percent_of_channels_reflected": {"lower TiN": 83.4, "upper CuAl2": 75.9}, "percent_that_must_reflect_for_want_of_a_channel_at_the_same_wavevector_of_this_cell": {"lower TiN": 31.0, "upper CuAl2": 0.0}, "change_in_the_resistance_on_every_other_k_point_percent": -3.2}, "PBEsol": {"specific_resistance_fOhm_m2": 3.18, "conductance_per_fOhm_m2": 0.2445, "perfect_crystal's_ballistic_conductance_per_fOhm_m2": {"lower TiN": 1.32, "upper CuAl2": 0.938}, "percent_of_channels_reflected": {"lower TiN": 81.4, "upper CuAl2": 73.9}, "percent_that_must_reflect_for_want_of_a_channel_at_the_same_wavevector_of_this_cell": {"lower TiN": 29.0, "upper CuAl2": 0.0}, "change_in_the_resistance_on_every_other_k_point_percent": -3.1}, "LAK": {"specific_resistance_fOhm_m2": 3.81, "conductance_per_fOhm_m2": 0.2103, "perfect_crystal's_ballistic_conductance_per_fOhm_m2": {"lower TiN": 1.32, "upper CuAl2": 0.891}, "percent_of_channels_reflected": {"lower TiN": 84.0, "upper CuAl2": 76.4}, "percent_that_must_reflect_for_want_of_a_channel_at_the_same_wavevector_of_this_cell": {"lower TiN": 32.0, "upper CuAl2": 0.0}, "change_in_the_resistance_on_every_other_k_point_percent": -3.2}}, "range_across_methods_as_percent_of_their_mean": 17.9, "what_it_adds_to_a_via_of_10_by_10_nm_in_r²SCAN_ohm": 36.4, "specific_resistance_if_the_join_scattered_every_electron_at_random_from_r²SCAN's_leads_fOhm_m2": 0.93}, "adhesion": {"lower TiN | upper CuAl2": {"work_of_adhesion_J_m2": {"r²SCAN": 3.97, "PBEsol": 4.51, "RPBE": 3.01}, "work_functions_of_the_parted_faces_in_r²SCAN_eV": {"lower half": 7.0, "upper half": 4.4}}}, "with_copper_for_comparison": {"N-terminated TiN(111) | Cu(111)": {"specific_resistance_fOhm_m2": {"r²SCAN": 1.73, "PBEsol": 1.53, "LAK": 1.83}, "work_of_adhesion_J_m2": {"r²SCAN": 1.87, "PBEsol": 2.2, "RPBE": 0.97}}, "Cu(111) | Al-terminated CuAl2(110)": {"work_of_adhesion_J_m2": {"r²SCAN": 2.43, "PBEsol": 2.59, "RPBE": 1.79}}}, "bonds_and_charges_in_r²SCAN": {"lower TiN | upper CuAl2": {"spacing_of_the_two_first_layers_A": 1.0, "their_ranges_of_heights_A": [0.2, 0.17], "pairs_of_the_two_materials": {"N-Al": {"shortest_A": 1.92, "within_2.3_A": {"per_nm2": 37.3, "mean_A": 1.98}}, "N-Cu": {"shortest_A": 3.07}, "Ti-Al": {"shortest_A": 2.84, "within_3.19_A": {"per_nm2": 37.3, "mean_A": 2.96}}}, "atoms_at_the_interface": {"lower TiN": {"N": {"atoms": 19, "mean_hirshfeld_moment_muB": 0.0}}, "upper CuAl2": {"Al": {"atoms": 18, "mean_hirshfeld_moment_muB": 0.0}}}}, "the leads' deeper relaxed planes": {"lower TiN": {"Ti": {"atoms": 38, "mean_hirshfeld_moment_muB": 0.02}, "N": {"atoms": 38, "mean_hirshfeld_moment_muB": 0.0}}, "upper CuAl2": {"Al": {"atoms": 28, "mean_hirshfeld_moment_muB": 0.0}, "Cu": {"atoms": 14, "mean_hirshfeld_moment_muB": 0.0}}}}, "notes": ["The given form has 18 atoms added to the upper CuAl2's perfect face. That takes diffusion, so a real interface needn't reach it. ", "In r²SCAN, PBEsol and LAK: a crystal's potential in the slab strays from its bulk's by over 0.15 eV somewhere, so the slab may be too short.", "r²SCAN found moments of up to 0.2 μB in the stack, counting the slab's far faces. The other methods' single points lost them, so those moments may be an artefact of r²SCAN.", "The first layer of a lead with added atoms, whose spacing is given, ends at the widest gap in height that begins within 1 Å of its outermost atom."], "structure": {"about": "The relaxed slab. Its first 76 atoms and its next 49 are perfect crystal, which the lower and the upper lead continue.", "cell_A": [[12.9287, 0.0, 0.0], [-6.5787, 11.2119, 0.0], [0.0, 0.0, 35.0]], "atoms_A": [["Ti", -1.467, 10.633, 10.185], ["Ti", 0.933, 8.863, 10.185], ["Ti", 3.333, 7.093, 10.185], ["Ti", 5.732, 5.322, 10.185], ["Ti", 8.132, 3.552, 10.185], ["Ti", 10.532, 1.782, 10.185], ["Ti", 0.003, 0.012, 10.185], ["Ti", -4.177, 9.453, 10.185], ["Ti", -1.777, 7.683, 10.185], ["Ti", 0.623, 5.912, 10.185], ["Ti", 3.022, 4.142, 10.185], ["Ti", 5.422, 2.372, 10.185], ["Ti", 7.822, 0.602, 10.185], ["Ti", 3.643, 10.043, 10.185], ["Ti", 6.042, 8.273, 10.185], ["Ti", 8.442, 6.503, 10.185], ["Ti", -2.087, 4.732, 10.185], ["Ti", 0.313, 2.962, 10.185], ["Ti", 2.712, 1.192, 10.185], ["N", -0.77, 9.062, 8.957], ["N", 1.63, 7.291, 8.957], ["N", 4.029, 5.521, 8.957], ["N", 6.429, 3.751, 8.957], ["N", 8.829, 1.98, 8.957], ["N", 11.228, 0.21, 8.957], ["N", 7.049, 9.652, 8.957], ["N", -3.48, 7.881, 8.957], ["N", -1.08, 6.111, 8.957], ["N", 1.32, 4.341, 8.957], ["N", 3.719, 2.571, 8.957], ["N", 6.119, 0.8, 8.957], ["N", 1.94, 10.242, 8.957], ["N", 4.34, 8.472, 8.957], ["N", 6.739, 6.701, 8.957], ["N", 9.139, 4.931, 8.957], ["N", -1.39, 3.161, 8.957], ["N", 1.01, 1.39, 8.957], ["N", -3.169, 10.832, 8.957], ["Ti", 0.237, 10.44, 7.728], ["Ti", 2.637, 8.67, 7.728], ["Ti", 5.037, 6.9, 7.728], ["Ti", 7.436, 5.13, 7.728], ["Ti", 9.836, 3.359, 7.728], ["Ti", -0.693, 1.589, 7.728], ["Ti", -4.872, 11.031, 7.728], ["Ti", -2.473, 9.26, 7.728], ["Ti", -0.073, 7.49, 7.728], ["Ti", 2.327, 5.72, 7.728], ["Ti", 4.726, 3.949, 7.728], ["Ti", 7.126, 2.179, 7.728], ["Ti", 9.526, 0.409, 7.728], ["Ti", 5.347, 9.85, 7.728], ["Ti", 7.746, 8.08, 7.728], ["Ti", -2.783, 6.31, 7.728], ["Ti", -0.383, 4.539, 7.728], ["Ti", 2.017, 2.769, 7.728], ["Ti", 4.416, 0.999, 7.728], ["N", 0.934, 8.869, 6.5], ["N", 3.334, 7.098, 6.5], ["N", 5.733, 5.328, 6.5], ["N", 8.133, 3.558, 6.5], ["N", 10.533, 1.788, 6.5], ["N", 0.004, 0.017, 6.5], ["N", -4.175, 9.459, 6.5], ["N", -1.776, 7.689, 6.5], ["N", 0.624, 5.918, 6.5], ["N", 3.024, 4.148, 6.5], ["N", 5.423, 2.378, 6.5], ["N", 7.823, 0.607, 6.5], ["N", 3.644, 10.049, 6.5], ["N", 6.044, 8.279, 6.5], ["N", 8.443, 6.508, 6.5], ["N", -2.086, 4.738, 6.5], ["N", 0.314, 2.968, 6.5], ["N", 2.714, 1.197, 6.5], ["N", -1.465, 10.639, 6.5], ["Al", -4.295, 10.329, 24.514], ["Al", 0.339, 8.728, 24.514], ["Al", 4.972, 7.126, 24.514], ["Al", 9.606, 5.524, 24.514], ["Al", 1.311, 3.923, 24.514], ["Al", 5.945, 2.321, 24.514], ["Al", 10.579, 0.719, 24.514], ["Al", 7.697, 7.707, 25.867], ["Al", -0.598, 6.105, 25.867], ["Al", 4.035, 4.503, 25.867], ["Al", 8.669, 2.901, 25.867], ["Al", 0.374, 1.3, 25.867], ["Al", -1.571, 10.91, 25.867], ["Al", 3.063, 9.308, 25.867], ["Al", 5.909, 9.749, 25.867], ["Al", -2.386, 8.147, 25.867], ["Al", 2.248, 6.546, 25.867], ["Al", 6.882, 4.944, 25.867], ["Al", -1.413, 3.342, 25.867], ["Al", 3.221, 1.74, 25.867], ["Al", 7.854, 0.139, 25.867], ["Al", 4.972, 7.126, 27.221], ["Al", 9.606, 5.524, 27.221], ["Al", 1.311, 3.923, 27.221], ["Al", 5.945, 2.321, 27.221], ["Al", 10.579, 0.719, 27.221], ["Al", -4.295, 10.329, 27.221], ["Al", 0.339, 8.728, 27.221], ["Cu", 2.656, 7.927, 27.975], ["Cu", 7.289, 6.325, 27.975], ["Cu", -1.006, 4.724, 27.975], ["Cu", 3.628, 3.122, 27.975], ["Cu", 8.262, 1.52, 27.975], ["Cu", 6.317, 11.13, 27.975], ["Cu", -1.978, 9.529, 27.975], ["Cu", 4.486, 9.529, 27.975], ["Cu", -3.809, 7.927, 27.975], ["Cu", 0.825, 6.325, 27.975], ["Cu", 5.459, 4.724, 27.975], ["Cu", 10.092, 3.122, 27.975], ["Cu", 1.797, 1.52, 27.975], ["Cu", -0.148, 11.13, 27.975], ["Al", 6.803, 8.728, 28.729], ["Al", -1.492, 7.126, 28.729], ["Al", 3.142, 5.524, 28.729], ["Al", 7.776, 3.923, 28.729], ["Al", -0.519, 2.321, 28.729], ["Al", 4.114, 0.719, 28.729], ["Al", 2.169, 10.329, 28.729], ["N", 7.093, 9.527, 16.401], ["N", -3.453, 7.861, 16.428], ["N", -1.108, 6.121, 16.514], ["N", 1.321, 4.33, 16.442], ["N", 3.715, 2.557, 16.452], ["N", 6.082, 0.81, 16.449], ["N", 1.942, 10.231, 16.523], ["N", 4.344, 8.484, 16.423], ["N", 6.747, 6.704, 16.424], ["N", 9.124, 4.899, 16.454], ["N", -1.365, 3.125, 16.483], ["N", 1.056, 1.466, 16.334], ["N", -3.167, 10.835, 16.506], ["N", -0.75, 9.033, 16.451], ["N", 1.634, 7.257, 16.448], ["N", 4.013, 5.519, 16.512], ["N", 6.452, 3.76, 16.517], ["N", 8.793, 1.967, 16.422], ["N", 11.113, 0.232, 16.318], ["Ti", -4.949, 11.02, 15.111], ["Ti", -2.474, 9.233, 15.033], ["Ti", -0.08, 7.48, 15.04], ["Ti", 2.325, 5.719, 15.029], ["Ti", 4.728, 3.945, 15.034], ["Ti", 7.126, 2.179, 15.035], ["Ti", 9.502, 0.394, 15.006], ["Ti", 5.39, 9.886, 15.11], ["Ti", 7.743, 8.057, 15.023], ["Ti", -2.769, 6.299, 15.034], ["Ti", -0.379, 4.504, 15.031], ["Ti", 2.023, 2.772, 15.014], ["Ti", 4.403, 0.988, 15.028], ["Ti", 0.227, 10.419, 15.027], ["Ti", 2.647, 8.668, 15.026], ["Ti", 5.05, 6.91, 15.024], ["Ti", 7.435, 5.101, 15.037], ["Ti", 9.821, 3.339, 15.021], ["Ti", -0.666, 1.512, 15.105], ["N", -4.177, 9.455, 13.895], ["N", -1.777, 7.675, 13.878], ["N", 0.622, 5.905, 13.885], ["N", 3.034, 4.154, 13.873], ["N", 5.413, 2.369, 13.882], ["N", 7.797, 0.598, 13.871], ["N", 3.65, 10.039, 13.883], ["N", 6.041, 8.277, 13.884], ["N", 8.45, 6.481, 13.879], ["N", -2.083, 4.719, 13.883], ["N", 0.306, 2.951, 13.884], ["N", 2.704, 1.178, 13.89], ["N", -1.476, 10.629, 13.882], ["N", 0.932, 8.857, 13.882], ["N", 3.337, 7.096, 13.88], ["N", 5.733, 5.324, 13.882], ["N", 8.131, 3.544, 13.872], ["N", 10.535, 1.773, 13.884], ["N", 0.001, 0.008, 13.876], ["Ti", -3.174, 10.826, 12.665], ["Ti", -0.777, 9.059, 12.674], ["Ti", 1.631, 7.294, 12.673], ["Ti", 4.031, 5.522, 12.672], ["Ti", 6.426, 3.749, 12.67], ["Ti", 8.812, 1.972, 12.654], ["Ti", 11.227, 0.205, 12.679], ["Ti", 7.05, 9.648, 12.684], ["Ti", -3.476, 7.867, 12.658], ["Ti", -1.078, 6.098, 12.674], ["Ti", 1.329, 4.349, 12.657], ["Ti", 3.72, 2.58, 12.655], ["Ti", 6.111, 0.797, 12.674], ["Ti", 1.922, 10.239, 12.648], ["Ti", 4.338, 8.472, 12.662], ["Ti", 6.747, 6.687, 12.657], ["Ti", 9.143, 4.922, 12.673], ["Ti", -1.392, 3.156, 12.659], ["Ti", 1.012, 1.388, 12.681], ["N", -2.474, 9.255, 11.415], ["N", -0.075, 7.484, 11.418], ["N", 2.33, 5.722, 11.412], ["N", 4.729, 3.951, 11.413], ["N", 7.117, 2.175, 11.411], ["N", 9.526, 0.403, 11.415], ["N", 5.349, 9.847, 11.416], ["N", 7.746, 8.077, 11.417], ["N", -2.78, 6.299, 11.414], ["N", -0.382, 4.535, 11.417], ["N", 2.014, 2.764, 11.414], ["N", 4.41, 0.996, 11.414], ["N", 0.228, 10.437, 11.413], ["N", 2.635, 8.667, 11.414], ["N", 5.04, 6.898, 11.413], ["N", 7.439, 5.12, 11.413], ["N", 9.835, 3.35, 11.413], ["N", -0.693, 1.582, 11.416], ["N", -4.874, 11.026, 11.42], ["Al", 2.624, 1.164, 17.405], ["Al", 3.711, 10.108, 17.422], ["Al", 6.025, 8.334, 17.492], ["Al", -1.441, 10.593, 17.433], ["Al", 5.754, 5.393, 17.448], ["Al", 10.505, 1.746, 17.38], ["Cu", 1.37, 3.955, 19.485], ["Cu", -2.033, 9.477, 19.519], ["Cu", 4.589, 9.514, 19.573], ["Cu", 7.27, 6.218, 19.514], ["Cu", -0.937, 4.733, 19.562], ["Cu", 3.661, 3.059, 19.534], ["Cu", 8.257, 1.542, 19.559], ["Cu", 2.646, 8.013, 19.551], ["Cu", -0.125, 11.068, 19.516], ["Cu", 10.581, 0.701, 19.557], ["Cu", -3.886, 7.927, 19.47], ["Cu", 0.297, 8.686, 19.703], ["Cu", 4.957, 7.073, 19.467], ["Cu", -3.272, 5.572, 19.52], ["Al", 4.117, 0.671, 20.277], ["Al", 2.182, 10.34, 20.337], ["Al", 6.798, 8.631, 20.374], ["Al", -1.519, 7.117, 20.402], ["Al", 3.149, 5.543, 20.328], ["Al", 7.81, 3.923, 20.407], ["Al", -0.555, 2.37, 20.324], ["Al", -3.392, 9.261, 21.691], ["Al", 1.297, 7.686, 21.742], ["Al", 5.887, 6.077, 21.697], ["Al", -2.379, 4.462, 21.656], ["Al", 2.246, 2.866, 21.698], ["Al", 6.889, 1.204, 21.714], ["Al", 4.913, 10.889, 21.698], ["Al", 1.343, 0.204, 21.722], ["Al", -0.635, 9.773, 21.702], ["Al", 4.077, 8.18, 21.673], ["Al", 8.677, 6.567, 21.676], ["Al", 0.426, 4.937, 21.722], ["Al", 5.023, 3.329, 21.756], ["Al", 9.645, 1.804, 21.665], ["Al", 6.794, 8.713, 23.054], ["Al", -1.506, 7.128, 23.086], ["Al", 3.137, 5.511, 23.047], ["Al", 7.789, 3.925, 23.073], ["Al", -0.502, 2.323, 23.02], ["Al", 4.111, 0.723, 23.014], ["Al", 2.174, 10.333, 23.051], ["Cu", 4.484, 9.527, 23.779], ["Cu", -3.819, 7.926, 23.776], ["Cu", 0.822, 6.323, 23.79], ["Cu", 5.461, 4.727, 23.785], ["Cu", 10.108, 3.114, 23.761], ["Cu", 1.797, 1.52, 23.794], ["Cu", -0.151, 11.124, 23.785], ["Cu", 6.312, 11.128, 23.765], ["Cu", -1.991, 9.534, 23.785], ["Cu", 2.667, 7.921, 23.786], ["Cu", 7.29, 6.322, 23.783], ["Cu", -1.012, 4.724, 23.777], ["Cu", 3.628, 3.116, 23.798], ["Cu", 8.269, 1.519, 23.785], ["Al", 3.013, 4.125, 17.437], ["Al", 0.586, 5.853, 17.423], ["Cu", 10.074, 3.156, 19.453], ["Cu", 5.976, 2.283, 19.718], ["Al", 8.461, 6.496, 17.394], ["Al", 0.341, 2.877, 17.456], ["Al", 5.394, 2.416, 17.436], ["Cu", 5.435, 4.656, 19.69], ["Al", 8.168, 3.504, 17.554], ["Cu", 1.73, 1.542, 19.579], ["Al", 0.987, 8.817, 17.453], ["Cu", -4.368, 10.344, 19.666], ["Al", -4.199, 9.437, 17.419], ["Al", -2.114, 4.681, 17.437], ["Al", 7.766, 0.583, 17.42], ["Al", 6.317, 11.121, 19.19], ["Al", 3.366, 7.13, 17.435], ["Al", -1.792, 7.719, 17.545], ["Cu", 0.849, 6.348, 19.705]]}, "run_times": ["r²SCAN relaxation of a bulk crystal, in our DFT code (2 atoms): 5 s on 8 vCPUs (AMD EPYC).", "r²SCAN relaxation of a bulk crystal, in our DFT code (6 atoms): 15 s on 16 vCPUs (AMD EPYC).", "r²SCAN relaxation of the bulk crystals on their common plane lattice, in our DFT code (2 atoms): 87 s on 16 vCPUs (Intel Xeon).", "search for the stack's forms with the learned potentials PET-MAD-XS and PET-MAD, 8 runs (289 to 301 atoms): 2,135 to 4,992 s each on 16 vCPUs (AMD EPYC, Intel Xeon).", "r²SCAN relaxation of the stack, in our DFT code, 27 runs (289 to 310 atoms): 27 to 111 s each on one H100.", "r²SCAN single point of a strained bulk crystal, in our DFT code (6 atoms): 94 s on 16 vCPUs (AMD EPYC).", "search at one count of a lead's atoms with the learned potentials PET-MAD-XS and PET-MAD, 14 runs (283 to 310 atoms): 223 to 2,805 s each on 16 vCPUs (AMD EPYC, Intel Xeon).", "r²SCAN single point, in our DFT code, 5 runs (112 to 301 atoms): 45 to 355 s each on one H100.", "r²SCAN relaxation of one of the parted halves, in our DFT code, 2 runs (112 to 171 atoms): 15 to 20 s each on one H100.", "PBEsol relaxation of a bulk crystal, in our DFT code, 2 runs (2 to 6 atoms): 9 to 13 s each on 16 vCPUs (AMD EPYC).", "PBEsol single point, in our DFT code, 4 runs (112 to 301 atoms): 32 to 83 s each on one H100.", "RPBE relaxation of a bulk crystal, in our DFT code, 2 runs (2 to 6 atoms): 11 to 21 s each on 16 vCPUs (AMD EPYC).", "RPBE single point, in our DFT code, 4 runs (112 to 301 atoms): 39 to 82 s each on one H100.", "PBEsol single point of a strained bulk crystal, in our DFT code (6 atoms): 63 s on 16 vCPUs (AMD EPYC).", "RPBE single point of a strained bulk crystal, in our DFT code (6 atoms): 67 s on 16 vCPUs (AMD EPYC).", "r²SCAN transmission in our DFT code, 2 runs (546 to 558 atoms): 624 to 632 s each on one H100.", "PBEsol transmission in our DFT code, 2 runs (546 to 558 atoms): 331 to 347 s each on one H100.", "LAK transmission in our DFT code, 2 runs (546 to 558 atoms): 885 to 894 s each on one H100."]}